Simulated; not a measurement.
{"formula": "Rb2K3NpO6", "space_group": "C2/m", "property": "relaxed structure and formation energy", "method": {"name": "r²SCAN", "program": "dft", "known_error": "On compounds of Pa to Cm in our tests, with or without rVV10, it missed over 50 measured formation enthalpies by 0.07 to 0.08 eV per atom and 147 volumes by 2.2% on average."}, "notes": ["A learned potential took the relaxation's first steps, and DFT finished it. No distortion of lower symmetry was looked for, except any that an order of spins or orbitals brings, so the crystal may be unstable against one.", "The values with spin–orbit coupling rest on a further run, with no atom moved. All the others leave it out. With Pa to Cm we haven't tested the coupling's effect on the formation energy against measurement, and it can differ much between functionals and between programs.", "The hull is built from a list of measured and predicted phases of these elements, in the same method. Most of those were relaxed by a learned potential and then loosely by DFT, which in a few left the potential's cell as it was.", "In our tests the cohesive energies of Th to Cm missed by up to 1 eV per atom.", "A label such as K1 counts that element's sites, in the structure's order.", "The formation energy is relative to bcc Rb, bcc K, α-Np and O₂ molecules.", "Our list of phases has no other structure of this formula, so none was compared.", "Neptunium has no stable isotope, so this crystal is radioactive.", "Where empty 5f levels set the gap, that in r²SCAN can be far narrower than a hybrid functional's, and we haven't tested it against measurement.", "With spin–orbit coupling a gap in r²SCAN is usually too narrow, so it needn't be nearer the real one than the gap without."], "structure": {"cell": {"a": 6.753, "b": 11.579, "c": 6.363, "beta": 111.69}, "sites": [["Rb", "4g", 0, 0.1667, 0], ["K", "2c", 0, 0, 0.5], ["K", "4h", 0, 0.3373, 0.5], ["Np", "2b", 0, 0.5, 0], ["O", "4i", 0.3214, 0, 0.1934], ["O", "8j", 0.1907, 0.3762, 0.2054]], "relaxed_in": "r²SCAN", "before_relaxation": {"source": "a calculated one from the Alexandria database", "space_group": "C2/m", "cell": {"a": 6.811, "b": 11.737, "c": 6.483, "beta": 111.62}, "sites": [["Rb", "4g", 0, 0.1675, 0], ["K", "2c", 0, 0, 0.5], ["K", "4h", 0, 0.3421, 0.5], ["Np", "2b", 0, 0.5, 0], ["O", "4i", 0.32, 0, 0.1905], ["O", "8j", 0.1895, 0.3773, 0.2046]]}}, "values": {"formation_energy_eV_per_atom": -2.188, "energy_above_hull_meV_per_atom": 11, "cohesive_energy_eV_per_atom": 4.31, "band_gap_eV": 1.59, "gap_is_direct": false, "least_direct_gap_eV": 1.6, "density_g_per_cm3": 4.46, "volume_Å3_per_atom": 19.26, "magnetic_order": "none", "formation_energy_with_spin_orbit_eV_per_atom": -2.221, "band_gap_with_spin_orbit_eV": 1.26, "least_direct_gap_with_spin_orbit_eV": 1.26, "dimensions_of_bonding": 3, "is_polar": false, "nearest_neighbours_Å": {"Np–O": 2.02, "K–O": 2.65, "Rb–O": 2.82}, "neighbours": {"Rb": "6 O (2 at 2.82, 2 at 2.83 and 2 at 2.89 Å)", "K1": "6 O (4 at 2.65 and 2 at 3.41 Å)", "K2": "6 O (2 at 2.66, 2 at 2.68 and 2 at 3.33 Å)", "Np": "6 O (2 at 2.02 and 4 at 2.04 Å) [NpO₆ octahedron]", "O1": "1 Np at 2.02 Å, 3 K (2 at 2.66 and 1 at 3.41 Å) and 2 Rb at 2.82 Å", "O2": "1 Np at 2.04 Å, 3 K (1 at 2.65, 1 at 2.68 and 1 at 3.33 Å) and 2 Rb at 2.83 and 2.89 Å"}, "shortest_distances_of_other_pairs_Å": {"K–Np": 3.69, "Rb–K": 3.69, "K–K": 3.77, "Rb–Np": 3.86, "Rb–Rb": 3.86}, "lowest_mixture_of_other_formulas": [{"formula": "K5NpO6", "space_group": "C2/m", "share_of_atoms": 0.6, "formation_energy_eV_per_atom": -2.224, "structure_is_by_analogy": true}, {"formula": "Rb5NpO6", "space_group": "C2/m", "share_of_atoms": 0.4, "formation_energy_eV_per_atom": -2.163, "structure_is_by_analogy": true}], "energy_above_that_mixture_meV_per_atom": 11}, "notes_on_the_results": {"notes": ["No moments survive from a start with parallel spins.", "The band gap is indirect, from the zone-boundary point k = (0, 0, 0.5) to the zone-boundary point k = (0, 1, 0.5). The least direct gap lies at the zone-boundary point k = (0, 0, 0.5). Here k is in the reciprocal axes of the conventional cell."]}, "run_times": {"relaxation_and_ground_state": ["The learned potential PET-OMat, first guess at the structure, which DFT may not use (12 atoms): 13 s on 4 vCPUs (AMD EPYC).", "r²SCAN single point, 3 runs (12 atoms): from 9 s (3×3×3 k-mesh) to 41 s (36 k-points, spin-polarised) on 4 vCPUs (Intel Xeon), summing to 77 s.", "r²SCAN single point (12 atoms, 36 k-points, spin-polarised): 31 s on 16 vCPUs (Intel Xeon).", "r²SCAN relaxation (12 atoms, 36 k-points, 6 steps): 55 s on 4 vCPUs (Intel Xeon).", "r²SCAN single point with band energies (12 atoms, 36 k-points, bands at 99 k-points): 5 s on 16 vCPUs (AMD EPYC).", "r²SCAN single point with band energies (12 atoms, 36 k-points, bands at 39 k-points): 17 s on 4 vCPUs (Intel Xeon).", "r²SCAN+SOC single point with band energies, 2 runs (12 atoms, 3×3×3 k-mesh): 24 s (bands at 11 k-points) and 3.9 min (with a search for the band edges over many further k-points) on 16 vCPUs (Intel Xeon).", "Together these used 89 vCPU-minutes."]}}